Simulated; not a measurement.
{"material": "amorphous As₃₁Ge₂₄Se₃₇Te₈", "family": "infrared chalcogenide glasses", "design": {"base": "Se", "second": "As", "second_percent": 31, "third": "Ge", "third_percent": 24, "fourth": "Te", "fourth_percent": 8}, "nominal_atomic_percent": {"As": 31.0, "Ge": 24.0, "Se": 37.0, "Te": 8.0}, "method": "One cell of this glass, which learned potentials quenched from the melt and DFT then relaxed. One cell's values scatter about the glass's. The melts were cooled under a load, which was chosen to bring six trial glasses near their measured densities. So fast a quench leaves more disorder than a real glass has, and the composition may really crystallise or unmix. VASP then calculated the cells in r²SCAN+rVV10 at one k-point, without spin. A cell counts as relaxed if no force is over 0.15 eV/Å. A learned potential proposes how the ions follow a strain or a field, and directions in which it slides are pinned. That can leave one cell's modulus a fifth too high. The moduli are Voigt's averages, an upper bound. Neighbours are counted within 0.4 Å of the sum of their covalent radii but not across four-membered rings, and their means are over the atoms. The mean bond length averages each kind of bond's median. The formation energy is from the elements' crystals and molecules, whose runs had their own cutoff and k-meshes, with no correction. The electrons' responses are plain r²SCAN's. The spectrum is of independent electrons on a finer mesh, with the empty bands raised by HSE06's shift. Tauc's line is fitted where α is 100,000 to 400,000 per cm. The index is at 1550 nm, from that spectrum alone. The index leaves out the defects' absorption, below the Tauc gap or under 0.25 eV in r²SCAN. A nearly gapless cell's index can be a fifth from the others'.", "check_against_measurements": {"summary": "Against measurements on chalcogenide films and glasses, this method's mean error, and its root-mean-square error in a change, were: density 3% low and 4% (32 cases, and 1 with no value); Young's modulus 14% low and 20% (32 cases); index 7% high and 11% (18 cases); dielectric constant κ 4% high and 24% (8 cases, and 2 with no value); Tauc gap 22% low and 29% (27 cases). Over amorphous materials of all sorts, they were 1% high and 2% for 50 bond lengths, and 1% high and 13% for 53 coordination numbers. Between like materials the Tauc gap did no better than predicting no change. There were too few cases to judge dielectric constant κ. No formation energy or thermal conductivity was compared.", "properties": {"density": {"bar": "met", "least_change_taken_as_resolved": "10%"}, "Young's modulus": {"bar": "missed, with an error in a change of 20%, against a bar of 13% and 44% for predicting no change", "least_change_taken_as_resolved": "22%"}, "refractive index": {"bar": "missed, with an error in a change of 11%, against a bar of 3.5% and 22% for predicting no change", "least_change_taken_as_resolved": "13%"}, "mean bond length": {"bar": "missed, with an error in a change of 2.7% among films, against a bar of 2% and 22% for predicting no change", "least_change_taken_as_resolved": "4%"}, "mean coordination number": {"bar": "missed, with an error in a change of 13% (15% among films), against a bar of 10% and 69% for predicting no change", "least_change_taken_as_resolved": "17%"}}, "failed": {"Tauc gap, between like materials": "an error in a change of 29%, against a bar of 9% and 24% for predicting no change"}}, "atoms_in_the_cell": {"As": 32, "Ge": 25, "Se": 38, "Te": 8}, "density_g_per_cm3": 4.522, "youngs_modulus_gpa": 17.735, "mean_coordination": 2.777, "mean_bond_length_angstrom": 2.458, "formation_energy_ev_per_atom": -0.055, "bulk_modulus_gpa": 13.445, "shear_modulus_gpa": 6.927, "failures": [], "structure_from_the_learned_potential": {"cubic_cell_side_angstrom": 14.321, "positions_angstrom": {"As": [[3.355, 14.026, 13.357], [4.879, 0.368, 9.832], [9.866, 4.114, 2.691], [12.578, 11.425, 4.902], [11.908, 8.604, 0.813], [2.505, 8.293, 0.553], [14.189, 12.178, 11.435], [8.721, 6.372, 2.849], [0.284, 13.58, 2.558], [13.037, 11.682, 2.475], [10.328, 3.987, 5.118], [2.616, 11.943, 0.249], [12.859, 13.575, 6.087], [1.125, 0.839, 13.541], [6.924, 12.53, 5.512], [13.397, 0.657, 4.146], [2.964, 13.546, 10.95], [1.365, 8.636, 5.732], [14.124, 14.22, 10.042], [12.1, 0.979, 10.814], [2.297, 7.177, 11.567], [1.523, 1.202, 11.133], [0.396, 4.369, 5.055], [1.042, 2.0, 4.989], [0.725, 7.21, 13.472], [11.95, 0.313, 13.255], [3.121, 4.407, 13.986], [1.168, 4.744, 2.683], [2.209, 4.663, 11.621], [13.934, 13.258, 13.605], [8.999, 6.1, 5.297], [1.172, 7.485, 9.301]], "Ge": [[1.24, 10.476, 7.465], [8.773, 2.423, 13.436], [5.16, 2.888, 13.679], [10.151, 11.619, 4.889], [9.31, 8.458, 12.798], [6.82, 4.934, 5.212], [12.439, 4.876, 8.818], [10.328, 4.683, 11.147], [5.416, 5.255, 7.289], [1.98, 10.209, 3.949], [8.07, 10.211, 10.29], [6.731, 14.24, 0.686], [8.22, 12.741, 7.591], [4.31, 11.96, 2.078], [9.298, 8.747, 6.232], [11.891, 5.289, 1.949], [12.417, 5.285, 5.246], [7.096, 8.546, 8.749], [5.971, 1.179, 11.869], [11.689, 11.923, 11.284], [7.214, 1.656, 6.654], [4.344, 2.682, 9.067], [3.391, 8.429, 8.528], [1.757, 12.64, 4.251], [1.614, 5.089, 7.251]], "Se": [[8.214, 1.711, 11.267], [13.674, 3.758, 1.493], [6.338, 13.362, 12.859], [10.898, 3.399, 13.083], [11.028, 13.508, 9.659], [9.231, 9.692, 3.923], [10.427, 3.606, 9.0], [8.932, 0.81, 0.875], [12.478, 6.627, 7.203], [5.12, 1.544, 1.366], [3.458, 10.01, 13.416], [14.239, 9.552, 9.253], [9.96, 9.843, 0.372], [2.283, 2.613, 3.011], [7.318, 2.67, 4.53], [3.566, 7.791, 6.194], [6.65, 3.284, 8.387], [5.55, 0.023, 6.337], [4.344, 4.546, 10.544], [4.201, 9.86, 3.217], [12.316, 6.006, 10.92], [6.854, 9.179, 6.522], [6.664, 12.196, 1.882], [3.802, 13.633, 3.738], [0.357, 9.893, 2.237], [5.148, 7.987, 10.021], [9.073, 0.678, 7.716], [10.559, 12.715, 13.195], [10.106, 11.309, 7.299], [11.266, 6.445, 14.288], [3.548, 3.424, 6.843], [3.387, 10.8, 8.384], [11.391, 1.295, 3.354], [7.277, 9.855, 12.454], [8.837, 13.545, 4.365], [7.271, 12.371, 9.728], [6.357, 5.893, 3.084], [12.622, 6.925, 3.542]], "Te": [[4.491, 6.638, 14.172], [7.925, 5.694, 11.218], [1.06, 13.158, 6.783], [10.682, 9.644, 10.496], [0.032, 3.207, 8.395], [8.617, 6.477, 8.602], [13.506, 9.265, 13.061], [7.265, 4.412, 14.147]]}}, "structure_relaxed_by_dft": {"cubic_cell_side_angstrom": 14.461, "positions_angstrom": {"As": [[3.367, 14.146, 13.592], [5.032, 0.381, 10.052], [9.96, 4.182, 2.694], [12.675, 11.784, 4.878], [12.149, 8.607, 0.789], [2.51, 8.36, 0.556], [14.318, 12.226, 11.31], [8.96, 6.517, 2.935], [0.323, 13.776, 2.498], [13.147, 11.95, 2.443], [10.603, 4.014, 5.078], [2.62, 12.021, 0.292], [12.968, 13.991, 5.96], [1.071, 0.712, 13.602], [6.988, 12.728, 5.606], [13.518, 0.831, 3.934], [3.123, 13.657, 11.145], [1.221, 8.651, 5.749], [14.352, 14.361, 10.029], [12.379, 1.019, 10.897], [2.388, 7.026, 11.809], [1.599, 1.14, 11.216], [0.586, 4.515, 5.053], [1.14, 2.155, 4.723], [0.738, 7.187, 13.644], [12.172, 0.17, 13.325], [3.318, 4.382, 14.234], [1.114, 4.981, 2.609], [2.228, 4.554, 11.93], [14.116, 13.176, 13.561], [9.456, 6.251, 5.338], [1.419, 7.043, 9.501]], "Ge": [[0.383, 10.306, 7.692], [8.967, 2.341, 13.602], [5.369, 2.912, 13.889], [10.244, 11.847, 4.914], [9.586, 8.617, 12.833], [7.213, 5.216, 5.472], [12.467, 4.978, 8.819], [10.379, 4.673, 11.258], [6.011, 5.612, 7.691], [1.879, 10.424, 4.153], [8.224, 10.362, 10.347], [6.821, 14.329, 0.741], [8.324, 12.988, 7.646], [4.284, 12.092, 2.149], [9.468, 8.922, 6.411], [11.991, 5.307, 1.921], [12.701, 5.3, 5.205], [7.06, 8.767, 8.878], [6.101, 1.197, 12.065], [11.804, 12.093, 11.159], [7.202, 1.759, 6.766], [4.297, 2.584, 9.198], [3.233, 8.561, 8.644], [1.704, 12.884, 4.324], [1.902, 4.752, 7.442]], "Se": [[8.353, 1.658, 11.44], [13.775, 3.767, 1.585], [6.374, 13.494, 13.052], [11.064, 3.367, 13.185], [11.164, 13.852, 9.677], [9.426, 9.824, 4.061], [10.477, 3.644, 9.092], [9.075, 0.699, 0.88], [12.598, 6.684, 7.156], [5.316, 1.585, 1.434], [3.474, 10.097, 13.567], [14.187, 8.667, 9.525], [10.224, 9.914, 0.327], [2.308, 2.853, 2.744], [7.316, 2.923, 4.734], [3.404, 7.872, 6.335], [6.609, 3.305, 8.574], [5.58, 0.106, 6.279], [4.142, 4.621, 10.474], [4.118, 10.047, 3.381], [12.274, 6.112, 10.93], [6.952, 9.233, 6.587], [6.672, 12.307, 1.98], [3.765, 13.857, 3.685], [0.316, 10.156, 2.307], [5.108, 8.284, 10.135], [9.08, 0.806, 7.818], [10.681, 12.824, 13.115], [10.236, 11.599, 7.337], [11.368, 6.471, 14.408], [3.079, 2.437, 7.215], [2.584, 10.802, 8.639], [11.493, 1.356, 3.059], [7.521, 10.004, 12.549], [8.888, 13.738, 4.383], [7.394, 12.512, 9.781], [6.592, 6.181, 3.357], [12.826, 6.948, 3.466]], "Te": [[4.547, 6.686, 0.007], [7.937, 5.679, 11.495], [0.971, 13.632, 6.703], [10.817, 9.771, 10.381], [14.289, 3.233, 8.322], [8.437, 6.526, 8.762], [13.646, 9.214, 13.118], [7.513, 4.388, 14.357]]}}, "run_times": ["melt and quench on a learned NEP in LAMMPS, and an anneal on PET-MAD-S 1.6, 6 runs (97 to 103 atoms): 934 to 1,550 s each on 4 vCPUs (AMD EPYC).", "r²SCAN+rVV10 relaxation in VASP, 6 runs (97 to 103 atoms): 401 to 1,738 s each on 16 vCPUs (AMD EPYC, Intel Xeon).", "r²SCAN response to a field in VASP, with no result: 6,370 s on 16 vCPUs (AMD EPYC).", "r²SCAN+rVV10 elastic constants in VASP, 6 runs (97 to 103 atoms): 598 to 1,075 s each on 16 vCPUs (AMD EPYC, Intel Xeon).", "HSE06 levels in VASP, 4 runs (97 to 103 atoms): 198 to 289 s each on 16 vCPUs (AMD EPYC, Intel Xeon).", "r²SCAN optical spectrum in VASP, 4 runs (97 to 103 atoms): 414 to 701 s each on 16 vCPUs (AMD EPYC, Intel Xeon).", "r²SCAN response to a field in VASP, 3 runs (97 to 103 atoms): 1,223 to 2,360 s each on 16 vCPUs (AMD EPYC, Intel Xeon).", "r²SCAN+rVV10 force constants in VASP, 3 runs (97 to 103 atoms): 558 to 725 s each on 16 vCPUs (AMD EPYC)."]}